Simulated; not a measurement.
{"formula": "La5InTe8", "space_group": "I-4", "property": "dielectric response", "method": {"name": "r²SCAN perturbation theory for the field, and r²SCAN+rVV10 finite displacements for the vibrations, at 0 K", "program": "dft", "known_error": "In our tests against measurements, in r²SCAN, electronic permittivities of main-group and closed-shell compounds were typically 4% too high (65 crystals), and static ones from 20 to 40 were 16% off (20, mostly measured at room temperature)."}, "notes": ["In our tests on crystals that have gaps under 1.5 eV and no Pb or Bi, the electronic permittivity was up to 40% off.", "The indices and the reflectance, at normal incidence, hold well below the gap and above the vibrations, and the polarisability is by Clausius and Mossotti's relation. A single permittivity is a mean over directions, and the single index and the reflectance follow from the mean electronic permittivity. The principal indices are listed lowest first, and the birefringence is their spread.", "Tensors have x along a and y in the plane of a and b, and a Born tensor is that of the atom at its site's listed position, with a row for each direction of the field. An element's sites are numbered in the structure's order.", "The listed frequencies are harmonic, at Γ and transverse, with each degenerate set given once. Stability away from Γ wasn't calculated.", "The static permittivity is for a cell that keeps its shape, so it leaves out any part from a piezoelectric strain.", "The values leave out spin–orbit coupling.", "The remaining notes are on the crystal's structure and ground state.", "Without spin–orbit coupling, a narrow gap in r²SCAN+rVV10 of a compound of Sb, Te, Hg or Tl can be too wide as well as too narrow."], "caution": "Some of these results are doubtful; see the notes after them.", "structure": {"cell": {"a": 9.718, "c": 9.682}, "sites": [["La", "2a", 0, 0, 0], ["La", "8g", 0.1297, 0.2473, 0.6214], ["In", "2c", 0, 0.5, 0.25], ["Te", "8g", 0.0753, 0.3223, 0.9421], ["Te", "8g", 0.0769, 0.1697, 0.2981]], "relaxed_in": "r²SCAN+rVV10", "starting_structure": "a guess, made by putting other elements into another crystal's structure, and relaxing or resizing it with learned potentials"}, "values": {"static_permittivity": 24.5, "electronic_permittivity": 11.6, "ionic_permittivity": 12.8, "refractive_index": 3.41, "principal_refractive_indices": [3.35, 3.44, 3.44], "birefringence": 0.09, "reflectance_below_the_gap": 0.299, "electronic_polarisability_Å3_per_formula_unit": 85.1, "static_permittivity_tensor": [[24.9, 0, 0], [0, 24.9, 0], [0, 0, 23.5]], "electronic_permittivity_tensor": [[11.8, 0, 0], [0, 11.8, 0], [0, 0, 11.2]], "born_charges_e": [{"site": "La1", "mean": 4.37, "tensor": [[4.28, 0.02, 0], [-0.02, 4.28, 0], [0, 0, 4.53]]}, {"site": "La2", "mean": 4.14, "tensor": [[4.14, 0.22, -0.07], [0.14, 4.11, 0.2], [-0.04, 0.09, 4.18]]}, {"site": "In", "mean": 2.66, "tensor": [[2.78, 0.09, 0], [-0.09, 2.78, 0], [0, 0, 2.42]]}, {"site": "Te1", "mean": -2.94, "tensor": [[-3.05, -0.27, -0.26], [-0.25, -3.01, -0.05], [-0.36, -0.03, -2.77]]}, {"site": "Te2", "mean": -2.95, "tensor": [[-3.05, 0.21, 0.28], [0.31, -2.67, -0.3], [0.25, -0.21, -3.15]]}], "infrared_active_frequencies_cm-1": [48, 56, 65, 68, 72, 75, 76, 88, 88, 96, 106, 108, 108, 116, 118, 119, 128, 128, 129, 133], "permittivity_that_each_adds": [0.69, 0.43, 0.72, 0.01, 0.2, 0.19, 0.64, 0.39, 1.03, 0.66, 3.49, 0.05, 0.03, 0.22, 0.47, 1.68, 0.03, 1.35, 0.05, 0.48], "other_optical_frequencies_cm-1": [61, 69, 79, 85, 96, 117, 119, 126, 131], "highest_polar_longitudinal_frequency_cm-1": 163}, "ground_state": {"method": "r²SCAN+rVV10", "program": "dft", "energy_above_hull_meV_per_atom": 20, "magnetic_order": "none"}, "notes_on_the_results": {"notes": ["The least direct gap is only 1.22 eV in r²SCAN+rVV10, whose gaps are usually too narrow, so the electronic permittivity and the figures that grow with it may be too large. In our tests r²SCAN's ε∞ was 7% above measurement in GaAs, but 29% in Cu₂O, whose band edge has d states.", "Of the 12.8 that the ions add to the mean permittivity, 3.49 comes from the vibration at 106 cm⁻¹ (kinetic energy 56% La and 43% Te), 1.68 from that at 119 cm⁻¹ (57% La and 42% Te) and 1.35 from that at 128 cm⁻¹ (64% La and 36% Te). The lowest vibration that adds 0.1 or more is at 48 cm⁻¹ (84% In and 10% La), and adds 0.69. The polar vibrations' mean frequency, weighted by what each adds and taken over inverse squares, is 88 cm⁻¹.", "The lowest optical vibration's kinetic energy is 84% In and 10% La, and the highest one's 74% La and 26% Te."]}, "run_times": {"this_property": ["r²SCAN+rVV10 finite-difference Γ-point phonons with their ground state (14 atoms, 4×4×4 k-mesh): 5.2 min on 16 vCPUs (Intel Xeon).", "r²SCAN DFPT permittivity and Born charges with their ground state (14 atoms, 4×4×4 k-mesh, further k-points of its own for the field's response): 90 s on 16 vCPUs (Intel Xeon).", "Together these used 1.8 vCPU-hours."]}}